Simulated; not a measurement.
{"formula": "YAgOS", "space_group": "Pcca", "property": "large polarons", "method": {"name": "r²SCAN, by Fröhlich's model and Feynman's solution of it, from the band masses, the Born charges and the vibrations at Γ", "program": "dft", "known_error": "In our tests on six simple semiconductors and halides, the electrons' coupling lay within 20% of the value that follows from measurements in five (listed by Devreese, arXiv:cond-mat/0004497) and was half of it in CuCl (whose measured phonon we took from memory), and holes, edges of d or f bands and compounds of Pb, Bi or Po weren't tested."}, "notes": ["The remaining notes are on the crystal's structure and ground state.", "r²SCAN puts Cu's and Ag's filled d levels too high, so such a compound's gap is typically 0.6 to 1.1 eV too narrow, and can close."], "structure": {"cell": {"a": 5.407, "b": 9.302, "c": 5.518}, "sites": [["Ag", "4d", 0.25, 0, 0.1329], ["Y", "4c", 0, 0.3796, 0.25], ["O", "4e", 0.25, 0.5, 0.001], ["S", "4c", 0, 0.787, 0.25]], "relaxed_in": "r²SCAN", "starting_structure": "a calculated one from the Open Quantum Materials Database"}, "values": {"electron_frohlich_coupling": null, "electron_polaron_binding_meV": null, "electron_polaron_mass_m_e": null, "hole_frohlich_coupling": null, "hole_polaron_binding_meV": null, "hole_polaron_mass_m_e": null, "mean_longitudinal_polar_phonon_meV": null}, "ground_state": {"method": "r²SCAN", "program": "dft", "energy_above_hull_meV_per_atom": 52, "magnetic_order": "none"}, "notes_on_the_results": {"notes": ["A vibration at Γ is too near zero to tell whether the crystal would distort. It lies at 11i cm⁻¹, and its kinetic energy is 56% Ag, 28% Y and 11% S. The model can't be solved with that vibration. ε∞, which doesn't depend on the vibrations, is 6.25."]}, "run_times": {"this_property": ["r²SCAN DFPT Γ-point phonons, permittivity and Born charges with their ground state (16 atoms, 75 k-points, further k-points of its own for the field's response): 1.7 min on 16 vCPUs (Intel Xeon).", "r²SCAN DFPT Γ-point phonons with their ground state (16 atoms, 192 k-points): 2.8 min on 16 vCPUs (Intel Xeon).", "r²SCAN single point with band energies, 2 runs (16 atoms, 36 k-points, bands at 56 k-points): 15 to 16 s each on 16 vCPUs (Intel Xeon).", "r²SCAN single point with band energies, 3 runs (16 atoms, 36 k-points, bands at 14 k-points): 17 to 22 s each on 4 vCPUs (Intel Xeon), summing to 56 s.", "Together these used 83 vCPU-minutes."]}}